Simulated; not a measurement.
{"formula": "Sr2ErCu2GaO7", "space_group": "Ima2", "property": "spontaneous polarisation and its reversal", "method": {"name": "r²SCAN, by the Berry phase along a path from a relaxed non-polar structure, at 0 K", "program": "Our DFT code, with our own scripts for that structure, the path, the branch and the barrier", "known_error": "In our tests on 22 ferroelectric phases, the polarisation at 0 K was typically 28% from the one measured at finite temperature and usually too high, by half or more in all five with barriers under 5 meV per atom. At worst it was 6.6 times the measured one in SrBi₂Ta₂O₉ and 3.5 times in Sn₂P₂S₆, or 1.9 and 2.3 times other published values, which we took up only after seeing those misses. No measurement tests the barrier or the field."}, "notes": ["The polarisation is the change from the reference, a non-polar structure halfway to the reversed crystal, on the one branch that the Berry phase follows over 7 points of a path from there to the crystal, which are interpolated and not relaxed. It is the charge that this route carries, and one that moves other atoms, or turns whole molecules, can give another size or the opposite sign.", "The reference was relaxed with its symmetry held, and is given with its own axes, origin and order of sites.", "The shifts of the crystal's sites run from the reference to the crystal, and are measured from the mean of the O atoms.", "The reference is the top of the path. Another route could be easier.", "The ideal field comes from the path's steepest slope of the energy against the polarisation, with the whole crystal turning over at once. Real crystals switch at far lower fields, by moving the walls between domains, if they don't break down first.", "References were sought only in the crystal's primitive cell. An antipolar order that needs a larger cell wasn't tried, and could lie far lower, even below the crystal.", "The tests that give the known error had no compound of Er.", "The remaining notes are on the crystal's structure and ground state.", "Er is calculated as trivalent, with its 4f electrons held in the core, so their moment and levels are left out. Its PAW file is pslibrary's, regenerated with an added f projector that was set by agreement with VASP.", "r²SCAN can choose the wrong magnetic order, or give one to a crystal that really has none."], "caution": "The crystal's structure or ground state is in some doubt; see the notes after the results.", "structure": {"cell": {"a": 22.885, "b": 5.44, "c": 5.352}, "sites": [["Sr", "8c", 0.1504, 0.0147, 0], ["Er", "4a", 0, 0, 0.002], ["Cu", "8c", 0.0699, 0.5007, 0.0033], ["Ga", "4b", 0.25, 0.5698, 0.959], ["O", "4b", 0.25, 0.615, 0.6074], ["O", "8c", 0.061, 0.2401, 0.2436], ["O", "8c", 0.0631, 0.7599, 0.7635], ["O", "8c", 0.1757, 0.04, 0.5232]], "relaxed_in": "r²SCAN", "starting_structure": "a calculated one from the Materials Project"}, "values": {"spontaneous_polarisation_μC_per_cm2": 23.1, "switching_barrier_upper_bound_meV_per_atom": 42.1, "polar_well_depth_upper_bound_meV_per_atom": 42.1, "ideal_switching_field_upper_bound_MV_per_cm": 35.6, "its_components_along_the_axes_μC_per_cm2": {"c": -23.1}, "quanta_between_branches_μC_per_cm2": {"c": 25.7}, "shifts_along_the_polarisation_Å": {"Sr": 0.13, "Er": 0.12, "Cu": 0.11, "Ga": 0.35, "O1": -0.45, "O2": 0.16, "O3": 0.06, "O4": 0.0}, "reference_band_gap_eV": 0.44, "reference_energy_above_the_crystal_meV_per_atom": 42.1, "reference_structure": {"space_group": "Imma", "cell": {"a": 5.308, "b": 23.027, "c": 5.452}, "sites": [["Sr", "8h", 0, 0.15, 0.0146], ["Er", "4a", 0, 0, 0], ["Cu", "8h", 0, 0.0691, 0.5008], ["Ga", "4e", 0, 0.25, 0.5706], ["O", "4e", 0, 0.25, 0.9061], ["O", "8g", 0.25, 0.0606, 0.25], ["O", "8g", 0.25, 0.5624, 0.25], ["O", "8h", 0, 0.1754, 0.4656]]}}, "ground_state": {"method": "r²SCAN", "program": "our DFT code", "energy_above_hull_meV_per_atom": 2, "magnetic_order_without_4f_moments": "antiferromagnetic"}, "notes_on_the_results": {"notes": ["The path has a gap at every point that was calculated.", "Another reference, in space group P4/mmm, lies 121 meV per atom above the crystal. Its unrelaxed path's barrier is 121 meV per atom. It gives the same polarisation.", "The remaining notes are on the crystal's structure and ground state.", "Without a U, the gap in r²SCAN of a compound with moments on an open d shell can be several times too narrow."]}, "run_times": {"this_property": ["Our DFT code, r²SCAN relaxation, 3 runs (26 atoms, spin-polarised): from 22 s (147 k-points, 2 steps) to 56 s (64 k-points, 9 steps) on 16 vCPUs, summing to 2.1 min.", "Our DFT code, r²SCAN single point (26 atoms, 147 k-points, spin-polarised): 34 s on 16 vCPUs (AMD EPYC).", "Our DFT code, r²SCAN single point with band energies, 12 runs (26 atoms, 147 k-points, spin-polarised): from 29 s (bands at 45 k-points) to 78 s (bands at 95 k-points) on 16 vCPUs (AMD EPYC), summing to 8.8 min.", "Our DFT code, r²SCAN single point with Berry-phase polarisation, 13 runs (26 atoms, 5×5×5 k-mesh, spin-polarised): 23 to 60 s each on 16 vCPUs (AMD EPYC), summing to 9.1 min.", "Together these used 5.5 vCPU-hours."]}}